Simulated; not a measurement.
{"formula": "K2CeCuF8", "space_group": "P-1", "property": "magnetic ground state among collinear orders", "method": {"name": "r²SCAN", "program": "dft", "known_error": "On insulators without a U in our tests, it told rightly whether a magnet has a net moment or is an antiferromagnet in 124 of 135, missed measured ordered moments by 0.4 μB on average, and gave an order to 9 of 22 that really have none. Its competing phases and elements may have used any of our builds. Put on one zero, their energies agreed within 0.13 meV per atom in nine of ten, but about one magnetic run in fifty ended in another state."}, "notes": ["The moments are spins alone, and a site's is that within a sphere whose radius is about 0.4 of its atom's shortest bond.", "A label such as F1 counts that element's sites, in the structure's order."], "caution": "Some of these results are doubtful; see the notes after them.", "structure": {"cell": {"a": 4.03, "b": 5.963, "c": 8.025, "alpha": 83.18, "beta": 87.23, "gamma": 87.96}, "sites": [["K", "2i", 0.4704, 0.4553, 0.2753], ["Ce", "1a", 0, 0, 0], ["Cu", "1b", 0, 0, 0.5], ["F", "2i", -0.0001, 0.124, 0.264], ["F", "2i", 0.0315, 0.304, 0.8331], ["F", "2i", 0.3309, 0.7909, 0.458], ["F", "2i", 0.4934, 0.807, 0.962]], "relaxed_in": "r²SCAN", "starting_structure": "a calculated one from the Alexandria database"}, "values": {"magnetic_order": "ferromagnetic", "kind_of_order_is_decided_in_this_method": false, "net_moment_μB_per_formula_unit": 1.0, "magnetisation_T": 0.061, "site_moments_μB": {"Cu": 0.73, "F1": 0.05, "F3": 0.06}, "list_of_orders": [{"order": "spins opposed in all of the Cu–Cu pairs at 4.03 Å, none at 5.96 Å and none at 8.03 Å", "energy_meV_per_magnetic_atom": -0.1}, {"order": "spins opposed in all of the Cu–Cu pairs at 4.03 Å, all at 5.96 Å and none at 8.03 Å", "energy_meV_per_magnetic_atom": -0.1}, {"order": "spins opposed in none of the Cu–Cu pairs at 4.03 Å, all at 5.96 Å and none at 8.03 Å", "energy_meV_per_magnetic_atom": 0.0}, {"order": "parallel spins", "energy_meV_per_magnetic_atom": 0}]}, "ground_state": {"method": "r²SCAN", "program": "dft", "energy_above_hull_meV_per_atom": 74}, "notes_on_the_results": {"notes": ["By their coarse meshes of k-points, the list's energies can be several meV off.", "The lowest orders that were compared lie within 1 meV per magnetic atom of each other, so in this method the crystal would order only below about 10 K, if at all, unless other pairs of spins couple more strongly.", "The magnetic order is undecided, since the lowest states are too close to rank with confidence. One of them has opposed spins and no net moment, and the values are for another.", "No state is clearly lower than this one, of those found from nine collinear starts. The list's distances and energies, per Cu, are from rougher runs with fewer k-points, on the structure relaxed from parallel spins. With the full k-points, and relaxed only where that promised a gain, the best other state lies 0.1 meV per Cu lower. That is so slight that parallel spins are shown by convention. The list leaves out further states, from +0.4 up.", "Without a U, the gap in r²SCAN of a compound with moments on an open d shell can be several times too narrow."]}}